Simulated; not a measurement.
{"formula": "Ba3SrF8", "space_group": "I4/mmm", "property": "spin–orbit splittings at the band edges", "method": {"name": "r²SCAN with spin–orbit coupling", "program": "dft", "known_error": "In our tests on 11 semiconductors with no atom heavier than tellurium, r²SCAN's split-off energies were typically 5% under the measured ones (in Carrier and Wei, arXiv:cond-mat/0403409), while its gaps are usually too narrow, and its spin splittings have had only one test against measurement (Sakano et al., arXiv:1205.3005)."}, "notes": ["The bands, and so the gap, were made self-consistent with spin–orbit coupling, with no atom moved.", "The crystal has an inversion, which with time reversal keeps every level twofold, so no band's spins are split.", "Coordinates of k are in the reciprocal axes of the conventional cell.", "The remaining notes are on the crystal's structure and ground state.", "The gap of a halide in r²SCAN is typically 25 to 35% too narrow, by our tests."], "values": {"r²SCAN_gap_without_the_coupling_eV": 7.29, "r²SCAN_gap_with_the_coupling_eV": 7.28, "valence_top_at": "near k = (0.5, 0, 0)", "conduction_bottom_at": "Γ", "valence_spin_splitting_meV": 0, "valence_spin_splitting_coefficient_α_eV_Å": 0, "conduction_spin_splitting_meV": 0, "conduction_spin_splitting_coefficient_α_eV_Å": 0}, "structure": {"cell": {"a": 6.097, "c": 12.177}, "sites": [["Ba", "2a", 0, 0, 0], ["Ba", "4d", 0, 0.5, 0.25], ["Sr", "2b", 0, 0, 0.5], ["F", "16m", 0.2416, 0.2416, 0.3788]], "relaxed_in": "r²SCAN", "starting_structure": "a calculated one, made by putting other elements into a structure from the Materials Project or the Crystallography Open Database and relaxing it with the learned potential PET-OMat"}, "ground_state": {"method": "r²SCAN", "program": "dft", "energy_above_hull_meV_per_atom": 10, "magnetic_order": "none"}, "notes_on_the_results": {"notes": ["Without the coupling, neither edge is a threefold level that lies clear of the other bands, so no split-off energy is given."]}, "run_times": {"this_property": ["r²SCAN+SOC single point with band energies (12 atoms, 75 k-points, with a search for the band edges over many further k-points): 15 s on 16 vCPUs (AMD EPYC)."]}}